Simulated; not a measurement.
{"formula": "BaTi8O16", "space_group": "P-1", "property": "surface energy and band edges", "of": {"face": "(0 1 2)", "termination": "2 O, with 4 O at 0.90 Å beneath it as cut"}, "method": {"name": "r²SCAN+U (U = 1.4 eV on Ti) on a slab", "program": "dft"}, "notes": ["The cut isn't flat, but goes round some atoms.", "The cut breaks 8.3 Ti–O (1.97 to 1.98 Å) and 6.2 Ba–O (3.00 to 3.18 Å) bonds per nm², for the two new faces together.", "In the slab, the orbitals that have a U started from the crystal's own filling. The free atoms were slightly shaken. The outer ions' other fillings weren't searched, and one may lie lower.", "The slab is bare and stoichiometric. A learned potential (PET-OMat) chose its cut and starting positions, from which r²SCAN+U relaxed it.", "The remaining notes are on the crystal's structure and ground state.", "r²SCAN+U can choose the wrong magnetic order, or give one to a crystal that really has none.", "A U can give moments to a compound with one d electron that really has none, as it does the metal SrVO₃, and VO₂, whose ions really pair."], "caution": "Some of these results are doubtful; see the notes after them.", "values": {"surface_energy_J_per_m2": null, "ionisation_energy_eV": null, "electron_affinity_eV": null}, "structure": {"cell": {"a": 5.961, "b": 7.241, "c": 7.427, "alpha": 89.74, "beta": 78.45, "gamma": 78.26}, "sites": [["Ba", "1a", 0, 0, 0], ["Ti", "2i", 0.0716, 0.5082, 0.1797], ["Ti", "2i", 0.17, 0.808, 0.5109], ["Ti", "2i", 0.3415, 0.1812, 0.4618], ["Ti", "2i", 0.4178, 0.4886, 0.8203], ["O", "2i", 0.0258, 0.2996, 0.6168], ["O", "2i", 0.1482, 0.0382, 0.3587], ["O", "2i", 0.1517, 0.6478, 0.7161], ["O", "2i", 0.1612, 0.3508, 0.9505], ["O", "2i", 0.3135, 0.6408, 0.0531], ["O", "2i", 0.3288, 0.3662, 0.2882], ["O", "2i", 0.3478, 0.9585, 0.6391], ["O", "2i", 0.4812, 0.6964, 0.3904]], "relaxed_in": "r²SCAN+U (U = 1.4 eV on Ti)", "starting_structure": "a calculated one from the Alexandria database", "slab": {"atoms": 200, "thickness_A": 12.7, "surface_cell": {"a": 11.92, "b": 16.24, "gamma": 84.8}}}, "ground_state": {"method": "r²SCAN+U", "program": "dft", "energy_above_hull_meV_per_atom": 3, "magnetic_order": "antiferromagnetic"}, "notes_on_the_results": {"notes": ["The slab, or the cell that it's set against, may not have kept the crystal's state of spins and orbitals. So its figures are unreliable, and none is given as a value."], "on_the_method": {"known_error": "None applies, since it gives no value."}}, "run_times": {"this_property": ["The learned potential PET-OMat, first guess at the structure, which DFT may not use (50 atoms): 58 s on 4 vCPUs (AMD EPYC).", "The learned potential PET-OMat, screening and relaxations of candidate slabs, 7 runs: from 8 s (at most 96 atoms) to 19 min (at most 200 atoms, 14 faces) on 16 vCPUs, summing to 37 min.", "r²SCAN+U relaxation in a fixed cell, 2 runs (spin-polarised, cell with vacuum): 17 min (100 atoms, 8 k-points, 27 steps) and 57 min (200 atoms, 4 k-points, 20 steps) on 32 vCPUs.", "r²SCAN+U relaxation in a fixed cell, 8 runs (spin-polarised): from 4.5 min (50 atoms, 60 k-points, 8 steps) to 19 min (100 atoms, 8 k-points, cell with vacuum, 11 steps) on 16 vCPUs (AMD EPYC), summing to 83 min.", "r²SCAN+U single point, 14 runs (spin-polarised): from 35 s (50 atoms, 60 k-points) to 38 min (150 atoms, 12 k-points, cell with vacuum) on 16 vCPUs (AMD EPYC), summing to 2.0 h.", "r²SCAN+U single point with band energies, 4 runs (spin-polarised): from 18 s (50 atoms, 18 k-points, bands at 1 k-point) to 14 min (150 atoms, 12 k-points, bands at 17 k-points, cell with vacuum) on 16 vCPUs (AMD EPYC), summing to 27 min.", "HSE06 single point with band energies (50 atoms, 18 k-points, bands at 3 k-points, spin-polarised): 2.4 min on 32 vCPUs (AMD EPYC).", "HSE06 single point, with its SCF unconverged (100 atoms, 6 k-points, spin-polarised, cell with vacuum): 24 min on 32 vCPUs (AMD EPYC).", "HSE06 single point, unfinished (100 atoms, 6 k-points, spin-polarised, cell with vacuum): 20 h on 32 vCPUs (AMD EPYC).", "HSE06 single point (100 atoms, 6 k-points, spin-polarised, cell with vacuum): 5.3 h on 32 vCPUs (Intel Xeon).", "Together these used 934 vCPU-hours.", "These runs were for 5 cuts of its faces together."]}}